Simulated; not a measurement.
{"subject": "A step of wet etching: the Si–O bond of Si(NH₂)(OH)₂–OSiH₃, attacked in water by water, with 3 further water molecules", "context": "The cluster is a free molecule that stands for one site of silicon oxynitride, with no lattice to hold it. The etchant is met in rinses and every aqueous bath. Clusters and etchants are crossed systematically, so this needn't be a workable etch, and one step's rate isn't a film's etch rate.", "cluster_smiles": "N[Si:1](O)(O)[O:2][SiH3]", "etchant_smiles": "[OH2:3]", "numbered_atoms": "1 is the centre, 2 leaves it, and 3 or an atom like it attacks. Protons on N, O, S and halogens are free to move, so the names are of the starting forms.", "total_charge": 0, "method": {"search": "A learned potential (OrbMol-v2), with a correction for the solvent that we fitted to DFT, searched at random for the complexes, intermediates and saddles, with protons passing directly or by way of the other molecules. It kept only paths on which the named etchant breaks the named bond, though a water may bind the centre too, and which leave the cluster's other bonds whole. So an attack by another of the molecules, on another bond or on a capping group may be faster. Most of that search ran on a quicker network that we taught to copy the potential, which then refined the lowest. All structures are closed shells, so no path by way of radicals, or of the solid's own electrons and holes, was searched.", "structures_and_vibrations": "B3LYP-D4 in PySCF, in a C-PCM continuum of water with SMD's radii (but at least 2 Å for metals), then converged the lowest candidates, followed each saddle downhill to both its ends by relaxations in short steps, and gave the vibrations, by differences of its forces. Its basis is def2-SVP on H to F, and def2-TZVP on heavier atoms without the main groups' f functions, with diffuse functions on N, chalcogens and halogens. Every structure, vibration and energy here is from DFT or beyond. ", "energies": "Final energies are single points by PySCF, in the def2-TZVPD basis with density fitting, in SMD's continuum of water at 25 °C, with SMD18's radii for Br and I and at least 2 Å for each metal. Elements past Kr have def2's scalar-relativistic core potentials, and there is no other relativity, no spin–orbit coupling and no counterpoise correction. The second continuum is C-PCM, with 1.2 times the van der Waals radii (1.32 Å for H, and at least 2.4 Å for metals) and no surface tensions. The values in a vacuum are on the same structures. There most ions with two or more negative charges don't bind their last electrons, which only the basis holds in. CCSD(T) is a composite estimate of its basis limit in a vacuum, with ωB97M-V's solvation energy added: Hartree–Fock in quadruple zeta, MP2's correlation extrapolated from triple and quadruple zeta (both by PySCF), and Psi4's DLPNO-CCSD(T) less its local MP2 in triple zeta, with its normal cut-offs, but for a tight one on pairs and looser ones on triples. The bases are jun-cc-pV(n+d)Z for H, B to F and Al to Cl, cc-pwCVnZ for the d block, and aug-cc-pwCVnZ less its highest diffuse shell for the heavier p block, with core potentials from Cu on. The d block's outer cores and the heavier p block's d shells are correlated, and other cores are frozen. On 14 small reactions of ours, the local approximation was 0.014 eV (0.6% of their mean size) from canonical CCSD(T) on average, and at most 0.04 eV (3%), and bound every complex a little too weakly.", "charges_and_bond_orders": "Charges, Wiberg's bond orders (both in intrinsic atomic orbitals) and frontier levels are ωB97M-V's in SMD. Atoms are numbered by their lines in that point's own structure, and angles are in degrees.", "free_energies": "A free energy adds to each method's energy the zero-point and thermal terms of a rigid rotor and harmonic oscillator, with Grimme's free-rotor entropy for soft modes, at 1 mol/L. Each state is the lowest arrangement that was found for it, with no symmetry number or entropy of conformers, so values are for one bond. Changes of conformer and of hydrogen bonds, the moves of protons away from an intermediate's centre or within the reactants' and products' complexes, and a metal's uptake of water are all taken to be fast.", "barriers_and_rates": "The barrier is the largest rise in free energy along the path, from the separate reactants, their complex, or any intermediate that is reached before that rise's top. B3LYP-D4, with estimated thermal terms, judges which minima off the path are so reached. But where such a minimum seemed deep enough to raise the barrier, and its way in lay within about 30 kJ/mol of that top, ωB97M-V at 25 °C settles it for all methods. Every method's barrier is along the path that is lowest by ωB97M-V, which needn't be its own lowest. Rates are Eyring's, with no tunnelling or recrossing. The continuum is that of pure water at 25 °C at every temperature, which is a rough stand-in for a hot or concentrated bath, and its own entropy is counted in the energy. Bringing molecules together costs a gas's entropy here, so a barrier from the separate reactants probably grows too fast with temperature, by roughly 15 kJ/mol in 100 K, and these rates give no reliable activation energy."}, "known_errors": "These calculations missed their check against measurements, in every method. On 31 measured rates of molecules in water, ωB97M-V's barriers are 13 kJ/mol (17%) off on average, which is over a hundredfold in rate. It orders 49 of 53 clearly different pairs of molecules' rates rightly, but its differences are about as far off as the measured ones are large. Against 19 etch rates of Si, Ge and their compounds, each taken as one site's barrier, it's 27 kJ/mol (30%) off, and orders only 16 of 21 clear pairs rightly, so it doesn't predict selectivities. Its 22 activation energies are 30 kJ/mol (51%) too low on average. No molecule tested an oxidation, fluoride's attack on Si, or any bond of Si or Ge but Si–O, and nothing tested HfO₂, ZrO₂, a low-k film or any III–V compound but AlN. For Si–O bonds, ωB97M-V's barriers are 13 kJ/mol (19%) too high on average for four methylsiloxanes with H₃O⁺ and OH⁻, but 30 (30%) too low against six etch rates of silica. In our own tests, three new searches in place of the one, with an earlier and less thorough way of following them up, moved 102 barriers by 4 kJ/mol (6%) on average, 13 of them by over 10, and by at most 26. Converging and vibrating the structures again in a triple-zeta basis on every atom moved 21 smaller cases' barriers by 1.2 kJ/mol (1.4%) on average, and by at most 4. The forces leave out the grid's response. Adding it, on a finer grid, moved 34 structures' free energies by 0.3 kJ/mol on average (0.4% of a typical barrier), and by at most 3.", "separate_reactants": {"about": "The zero of every level is the cluster alone at 1 mol/L, and the etchant together with its waters at 13.8 mol/L, which is pure water's 55.3 shared among such clusters, each in the continuum.", "cluster": {"centre": "Si2", "centre's_charge": 1.91, "centre's_neighbours": [{"atoms": "Si2–O5", "group": "O(Si), which leaves", "length_ang": 1.635, "bond_order": 0.7, "charge": -1.03, "hydrogen_bonds_accepted": 0}, {"atoms": "Si2–N1", "group": "NH₂", "length_ang": 1.692, "bond_order": 0.83, "charge": -1.07, "hydrogen_bonds_accepted": 0, "angle_from_the_leaving_atom": 117}, {"atoms": "Si2–O3", "group": "OH", "length_ang": 1.646, "bond_order": 0.73, "charge": -0.92, "hydrogen_bonds_accepted": 0, "angle_from_the_leaving_atom": 103}, {"atoms": "Si2–O4", "group": "OH", "length_ang": 1.642, "bond_order": 0.74, "charge": -0.92, "hydrogen_bonds_accepted": 0, "angle_from_the_leaving_atom": 107}], "highest_filled_eV": -10.074, "lowest_empty_eV": 0.682}, "etchant_with_its_waters": {"molecules": "4 H₂O", "highest_filled_eV": -11.552}}, "mechanism": "associative: the centre takes a new group, and the bond breaks afterwards", "lowest_path_found": [{"point": "the reactants' complex", "molecules": "Si₂H₇NO₃ + 4 H₂O", "free_energy_at_25_C_kJ_per_mol": {"ωB97M-V": 10.1, "PBE0-D3(BJ)": 3.1, "r²SCAN-D4": 1.7, "LC-ωPBE-D3(BJ)": 11.7, "CCSD(T)": 11.8, "ωB97M-V in C-PCM": 9.6}, "energy_without_thermal_terms_by_ωB97M-V_kJ_per_mol": -46.9, "centre": "Si2", "centre's_charge": 1.9, "centre's_neighbours": [{"atoms": "Si2–O5", "group": "O(Si), which leaves", "length_ang": 1.632, "bond_order": 0.71, "charge": -1.02, "hydrogen_bonds_accepted": 0}, {"atoms": "Si2–N1", "group": "NH₂", "length_ang": 1.727, "bond_order": 0.75, "charge": -1.03, "hydrogen_bonds_accepted": 1, "angle_from_the_leaving_atom": 114}, {"atoms": "Si2–O3", "group": "OH", "length_ang": 1.633, "bond_order": 0.77, "charge": -0.94, "hydrogen_bonds_accepted": 0, "angle_from_the_leaving_atom": 105}, {"atoms": "Si2–O4", "group": "OH", "length_ang": 1.632, "bond_order": 0.77, "charge": -0.94, "hydrogen_bonds_accepted": 0, "angle_from_the_leaving_atom": 106}]}, {"point": "saddle 1", "what": "Between the two ends of its descents, Si2–O7 forms, H18 moves from O7 to O10 and H24 moves from O10 to O4.", "unstable_mode_per_cm": "878i", "that_mode_mostly_changes": ["O10–H24", "O4–H24"], "free_energy_at_25_C_kJ_per_mol": {"ωB97M-V": 56.1, "PBE0-D3(BJ)": 48.5, "r²SCAN-D4": 38.1, "LC-ωPBE-D3(BJ)": 49.9, "CCSD(T)": 63.0, "ωB97M-V in C-PCM": 61.1}, "energy_without_thermal_terms_by_ωB97M-V_kJ_per_mol": 7.9, "centre": "Si2", "centre's_charge": 1.85, "centre's_neighbours": [{"atoms": "Si2–O5", "group": "O(Si), which leaves", "length_ang": 1.657, "bond_order": 0.67, "charge": -1.03, "hydrogen_bonds_accepted": 0}, {"atoms": "Si2–N1", "group": "NH₃", "length_ang": 1.941, "bond_order": 0.44, "charge": -0.76, "hydrogen_bonds_accepted": 0, "angle_from_the_leaving_atom": 89}, {"atoms": "Si2–O3", "group": "OH", "length_ang": 1.656, "bond_order": 0.74, "charge": -0.93, "hydrogen_bonds_accepted": 0, "angle_from_the_leaving_atom": 117}, {"atoms": "Si2–O4", "group": "OH", "length_ang": 1.624, "bond_order": 0.82, "charge": -0.99, "hydrogen_bonds_accepted": 1, "angle_from_the_leaving_atom": 119}, {"atoms": "Si2–O7", "group": "OH₂", "length_ang": 1.955, "bond_order": 0.39, "charge": -0.73, "hydrogen_bonds_accepted": 0, "angle_from_the_leaving_atom": 89}], "other_changing_bonds": [{"atoms": "O4–H24", "length_ang": 1.172, "bond_order": 0.46}, {"atoms": "O7–H18", "length_ang": 1.055, "bond_order": 0.6}, {"atoms": "O10–H18", "length_ang": 1.464, "bond_order": 0.24}, {"atoms": "O10–H24", "length_ang": 1.257, "bond_order": 0.39}]}, {"point": "intermediate 1", "what": "an adduct", "molecules": "Si₂H₉NO₄ + 3 H₂O", "free_energy_at_25_C_kJ_per_mol": {"ωB97M-V": -10.8, "PBE0-D3(BJ)": -10.3, "r²SCAN-D4": -16.7, "LC-ωPBE-D3(BJ)": -11.0, "CCSD(T)": -8.7, "ωB97M-V in C-PCM": -5.8}, "energy_without_thermal_terms_by_ωB97M-V_kJ_per_mol": -77.2, "centre": "Si2", "centre's_charge": 1.85, "centre's_neighbours": [{"atoms": "Si2–O5", "group": "O(Si), which leaves", "length_ang": 1.728, "bond_order": 0.59, "charge": -1.04, "hydrogen_bonds_accepted": 0}, {"atoms": "Si2–N1", "group": "NH₃", "length_ang": 2.01, "bond_order": 0.4, "charge": -0.76, "hydrogen_bonds_accepted": 0, "angle_from_the_leaving_atom": 176}, {"atoms": "Si2–O3", "group": "OH", "length_ang": 1.678, "bond_order": 0.7, "charge": -0.93, "hydrogen_bonds_accepted": 0, "angle_from_the_leaving_atom": 94}, {"atoms": "Si2–O4", "group": "OH", "length_ang": 1.658, "bond_order": 0.73, "charge": -0.93, "hydrogen_bonds_accepted": 0, "angle_from_the_leaving_atom": 94}, {"atoms": "Si2–O8", "group": "OH", "length_ang": 1.692, "bond_order": 0.66, "charge": -0.89, "hydrogen_bonds_accepted": 1, "angle_from_the_leaving_atom": 94}]}, {"point": "saddle 2", "what": "Between the two ends of its descents, Si2–O5 breaks.", "unstable_mode_per_cm": "96i", "that_mode_mostly_changes": ["Si2–O5"], "free_energy_at_25_C_kJ_per_mol": {"ωB97M-V": 59.7, "PBE0-D3(BJ)": 55.3, "r²SCAN-D4": 44.1, "LC-ωPBE-D3(BJ)": 59.3, "CCSD(T)": 67.6, "ωB97M-V in C-PCM": 64.8}, "energy_without_thermal_terms_by_ωB97M-V_kJ_per_mol": 1.3, "centre": "Si2", "centre's_charge": 1.91, "centre's_neighbours": [{"atoms": "Si2–O5", "group": "O(Si), which leaves", "length_ang": 2.667, "bond_order": 0.11, "charge": -1.04, "hydrogen_bonds_accepted": 2}, {"atoms": "Si2–N1", "group": "NH₃", "length_ang": 1.852, "bond_order": 0.52, "charge": -0.78, "hydrogen_bonds_accepted": 0, "angle_from_the_leaving_atom": 169}, {"atoms": "Si2–O3", "group": "OH", "length_ang": 1.629, "bond_order": 0.78, "charge": -0.91, "hydrogen_bonds_accepted": 0, "angle_from_the_leaving_atom": 73}, {"atoms": "Si2–O4", "group": "OH", "length_ang": 1.615, "bond_order": 0.8, "charge": -0.93, "hydrogen_bonds_accepted": 0, "angle_from_the_leaving_atom": 86}, {"atoms": "Si2–O7", "group": "OH", "length_ang": 1.619, "bond_order": 0.8, "charge": -0.92, "hydrogen_bonds_accepted": 0, "angle_from_the_leaving_atom": 85}]}, {"point": "the products' complex", "molecules": "SiH₇NO₄ + SiH₄O + 2 H₂O", "free_energy_at_25_C_kJ_per_mol": {"ωB97M-V": 10.3, "PBE0-D3(BJ)": 9.0, "r²SCAN-D4": 3.3, "LC-ωPBE-D3(BJ)": 9.1, "CCSD(T)": 13.5, "ωB97M-V in C-PCM": 19.2}, "energy_without_thermal_terms_by_ωB97M-V_kJ_per_mol": -56.7, "centre": "Si2", "centre's_charge": 1.86, "centre's_neighbours": [{"atoms": "Si2–O5", "group": "OH(Si), which leaves", "length_ang": 3.923, "bond_order": 0, "charge": -0.91, "hydrogen_bonds_accepted": 1}, {"atoms": "Si2–N1", "group": "NH₃", "length_ang": 2.017, "bond_order": 0.39, "charge": -0.76, "hydrogen_bonds_accepted": 0}, {"atoms": "Si2–O3", "group": "OH", "length_ang": 1.728, "bond_order": 0.62, "charge": -0.96, "hydrogen_bonds_accepted": 0}, {"atoms": "Si2–O4", "group": "OH", "length_ang": 1.679, "bond_order": 0.69, "charge": -0.93, "hydrogen_bonds_accepted": 0}, {"atoms": "Si2–O8", "group": "OH", "length_ang": 1.662, "bond_order": 0.73, "charge": -0.94, "hydrogen_bonds_accepted": 0}, {"atoms": "Si2–O9", "group": "OH", "length_ang": 1.696, "bond_order": 0.65, "charge": -0.89, "hydrogen_bonds_accepted": 1}]}], "net_reaction": {"about": "That bond's reaction with the neutral reagent, between separate molecules in the continuum with no explicit water, each at 1 mol/L but for water, which is pure. Against eight measured equilibria, ωB97M-V's net reactions are 28 kJ/mol (109%) too favourable for the four in which HF replaces a borate's OH, and 6 (47%) off on average for the rest.", "smiles": "N[Si](O)(O)O[SiH3] + O >> N[Si](O)(O)O + O[SiH3]", "free_energy_at_25_C_kJ_per_mol": {"ωB97M-V": 5.2, "PBE0-D3(BJ)": 5.5, "r²SCAN-D4": 4.6, "LC-ωPBE-D3(BJ)": 6.9, "CCSD(T)": 7.3, "ωB97M-V in C-PCM": 5.9}, "energy_without_thermal_terms_by_ωB97M-V_kJ_per_mol": 19.2}, "other_saddles_or_held_points": {"about": "These are the structures' own B3LYP-D4 energies, with no thermal terms, above the reactants' complex. None is on the paths above.", "list": [{"between": ["the reactants' complex", "an adduct"], "is_a_saddle": true, "energy_kJ_per_mol": 56.1, "changing_bonds_ang": ["Si–O 2.25"]}, {"between": ["intermediate 1", "an adduct"], "is_a_saddle": true, "energy_kJ_per_mol": 76.3, "changing_bonds_ang": ["O–H 1.37", "O–H 1.35", "O–H 1.10", "O–H 1.10", "O–H 1.35", "O–H 1.09"]}, {"between": ["an adduct", "an adduct"], "is_a_saddle": true, "energy_kJ_per_mol": 81.5, "changing_bonds_ang": ["O–H 1.24", "O–H 1.19"]}, {"between": ["the reactants' complex", "an adduct"], "is_a_saddle": true, "energy_kJ_per_mol": 84.3, "changing_bonds_ang": ["Si–O 1.82", "O–H 1.05", "O–H 1.19", "O–H 1.47", "O–H 1.24"]}, {"between": ["the products' complex", "an adduct"], "is_a_saddle": true, "energy_kJ_per_mol": 87.8, "changing_bonds_ang": ["Si–O 1.91", "O–H 1.30", "O–H 1.14"]}]}, "starts_in_the_search": 10334, "series": ["Si–OSiH₃, with OH or NH₂ on the centre, in which what changes is the number of NH₂ groups on the centre", "Si(NH₂)(OH)₂–OSiH₃ with each etchant"], "structures_ang": {"the separate cluster": ["N 1.015 1.491 1.122", "Si -0.299 0.729 0.376", "O -1.072 -0.232 1.466", "O -1.220 1.950 -0.220", "O 0.027 -0.289 -0.861", "Si 0.320 -1.846 -1.307", "H 1.499 2.260 0.663", "H 1.644 0.965 1.724", "H -1.303 0.148 2.327", "H -1.840 1.751 -0.938", "H -0.870 -2.689 -1.037", "H 0.619 -1.855 -2.758", "H 1.481 -2.383 -0.555"], "the reactants' complex": ["N -1.446 0.787 0.934", "Si -0.334 -0.528 1.070", "O -0.618 -1.570 -0.155", "O 1.178 0.086 1.117", "O -0.508 -1.417 2.427", "Si -0.033 -1.635 3.987", "O 2.109 -0.439 -2.911", "O 1.874 1.582 -1.004", "O -0.641 -0.455 -2.647", "O -0.854 2.008 -1.521", "H -2.435 0.538 0.878", "H -1.342 1.531 1.627", "H -1.310 -0.714 -3.299", "H 1.475 0.660 0.356", "H 1.404 -1.999 4.038", "H -0.250 -0.392 4.767", "H -0.846 -2.732 4.561", "H 1.131 -0.558 -2.912", "H 2.066 0.893 -1.682", "H 0.985 1.916 -1.254", "H 2.460 -1.257 -2.526", "H -0.828 0.488 -2.411", "H -0.661 -1.214 -1.077", "H -1.149 1.663 -0.631", "H -1.427 2.760 -1.732"], "saddle 1": ["N -1.713 -1.487 -1.150", "Si -0.234 -0.495 -0.377", "O 0.766 -1.732 -0.839", "O -0.550 0.801 -1.303", "O -0.951 -0.619 1.111", "Si -0.634 -0.129 2.650", "O 1.262 0.454 0.449", "O -3.093 1.650 -1.614", "O 3.373 -1.218 0.097", "O 1.087 2.531 -0.899", "H -1.827 -2.412 -0.726", "H -1.591 -1.634 -2.157", "H 1.714 -1.674 -0.611", "H -2.601 -0.990 -1.031", "H 0.616 -0.736 3.168", "H -1.770 -0.591 3.485", "H -0.543 1.348 2.743", "H 1.355 1.401 -0.006", "H 2.136 -0.002 0.432", "H -2.153 1.353 -1.487", "H -3.391 1.902 -0.728", "H 3.752 -1.724 0.833", "H 4.123 -0.976 -0.469", "H 0.172 1.716 -1.179", "H 0.696 3.261 -0.396"], "intermediate 1": ["N 0.797 1.477 0.572", "Si -0.409 0.016 1.244", "O -0.027 0.644 2.752", "O 0.560 -1.126 0.531", "O -1.522 -1.147 1.872", "Si -1.699 -2.762 1.730", "O 1.491 1.106 -2.922", "O -1.580 0.796 0.303", "O 2.690 -0.488 -1.059", "O -1.184 1.215 -2.382", "H 1.750 1.389 0.935", "H 0.870 1.510 -0.449", "H -0.467 0.165 3.469", "H 1.339 -0.870 -0.018", "H -2.923 -3.157 2.475", "H -1.866 -3.190 0.315", "H -0.550 -3.511 2.307", "H 3.017 -1.281 -1.510", "H 0.520 1.181 -2.736", "H 0.453 2.393 0.873", "H -2.450 0.378 0.388", "H 2.295 0.075 -1.773", "H 1.824 2.015 -2.900", "H -1.576 2.073 -2.606", "H -1.353 1.099 -1.415"], "saddle 2": ["N 2.220 1.729 -1.676", "Si 1.031 0.810 -0.594", "O 1.937 0.854 0.759", "O -0.267 1.769 -0.645", "O -0.291 -0.540 1.288", "Si -1.272 0.196 2.340", "O 0.943 -0.573 -1.431", "O -1.335 -1.774 -0.706", "O 1.350 -2.579 1.790", "O -2.540 0.599 -1.411", "H 3.130 1.256 -1.757", "H 1.861 1.840 -2.634", "H 1.481 0.339 1.455", "H -1.143 1.379 -0.933", "H -0.737 1.519 2.786", "H -2.631 0.455 1.774", "H -1.483 -0.610 3.583", "H 2.417 2.677 -1.328", "H 0.160 -1.165 -1.285", "H -1.013 -1.402 0.184", "H -1.516 -2.717 -0.579", "H 1.942 -2.578 1.024", "H 0.727 -1.815 1.624", "H -2.675 0.676 -2.368", "H -2.296 -0.344 -1.260"], "the products' complex": ["N 0.509 -1.109 -0.686", "Si 0.792 -1.289 1.303", "O 1.117 -1.570 2.977", "O 0.724 -2.932 0.965", "O -1.944 0.967 -0.375", "Si -3.276 0.379 -1.159", "O -0.067 2.321 -1.645", "O -0.576 -0.388 1.585", "O 2.229 -0.447 0.985", "O 2.290 1.937 -0.358", "H 1.272 -1.564 -1.195", "H 0.472 -0.140 -1.013", "H 0.954 -0.807 3.548", "H 0.818 -3.480 1.758", "H -2.888 -0.521 -2.276", "H -4.052 -0.382 -0.153", "H -4.108 1.481 -1.706", "H 2.281 1.089 0.151", "H -1.253 1.485 -0.886", "H -0.356 -1.561 -0.994", "H -1.047 0.060 0.847", "H 2.796 -0.371 1.767", "H 0.075 2.029 -2.558", "H 0.804 2.186 -1.187", "H 2.437 2.628 0.305"]}, "run_times": ["search by a learned potential (OrbMol-v2) plus a model of solvation (25 atoms): 944 s on 32 vCPUs (AMD EPYC).", "convergence of saddles, with the descents to their ends, by B3LYP-D4 in C-PCM water, in PySCF, 8 runs (25 atoms): 109 to 1,402 s each on 8 vCPUs (AMD EPYC, Intel Xeon).", "relaxation of the lowest candidates by B3LYP-D4 in C-PCM water, in PySCF, 3 runs (25 atoms): 261 to 328 s each on 8 vCPUs (AMD EPYC, Intel Xeon).", "vibrations by B3LYP-D4 in C-PCM water, in PySCF, 5 runs (25 atoms): 461 to 841 s each on 16 vCPUs (AMD EPYC, Intel Xeon).", "search by a learned potential (OrbMol-v2) plus a model of solvation, 2 runs (12 to 13 atoms): 108 to 287 s each on 16 vCPUs (AMD EPYC).", "relaxation of the lowest candidates by B3LYP-D4 in C-PCM water, in PySCF, 5 runs (3 to 13 atoms): 17 to 188 s each on 4 vCPUs (AMD EPYC).", "vibrations by B3LYP-D4 in C-PCM water, in PySCF, 5 runs (3 to 13 atoms): 7 to 245 s each on 4 vCPUs (AMD EPYC, Intel Xeon).", "search by a learned potential (OrbMol-v2) plus a model of solvation, 3 runs (3 to 10 atoms): 10 to 237 s each on 4 vCPUs (AMD EPYC).", "def2-TZVPD single points in PySCF, in four functionals in SMD water, and in ωB97M-V also in C-PCM and a vacuum, 10 runs (3 to 25 atoms): 18 to 763 s each on 4 vCPUs (AMD EPYC)."]}